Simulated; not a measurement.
{"formula": "BaCa5Te6", "space_group": "C2/m", "property": "self-trapping of a carrier as a small polaron", "of": {"carrier": "electron"}, "method": {"name": "r²SCAN+rVV10 supercell at one k-point, searched from several distortions in PBEsol, with the carrier's self-interaction avoided by taking its energy from an orbital of the distorted, neutral cell and its forces from a run with a twentieth of it", "program": "VASP 6.6.1, with our DFT code for the permittivities", "known_error": "In 34 cases in oxides and halides, of which only three were free holes, it agreed with measurement on whether a carrier traps itself."}, "notes": ["A starting distortion around a single atom was calculated for Ca and Ba, and for no other element.", "Only a few of the crystal's bonds and sites were distorted, so a trap elsewhere isn't ruled out.", "The values leave out spin–orbit coupling.", "The remaining notes are on the crystal's structure and ground state.", "The gap in r²SCAN+rVV10 is typically 20 to 30% too narrow, by our tests.", "With spin–orbit coupling a gap in r²SCAN+rVV10 is usually too narrow, so it needn't be nearer the real one than the gap without."], "values": {"trapping_energy_eV": 0.0}, "structure": {"cell": {"a": 7.926, "b": 13.724, "c": 7.918, "beta": 109.57}, "sites": [["Ba", "2a", 0, 0, 0], ["Ca", "2d", 0, 0.5, 0.5], ["Ca", "4g", 0, 0.3323, 0], ["Ca", "4h", 0, 0.1632, 0.5], ["Te", "4i", 0.2622, 0, 0.7416], ["Te", "8j", 0.2391, 0.3257, 0.7414]], "relaxed_in": "r²SCAN+rVV10", "starting_structure": "a calculated one from the Alexandria database"}, "ground_state": {"method": "r²SCAN+rVV10", "program": "our DFT code", "energy_above_hull_meV_per_atom": 25, "magnetic_order": "none"}, "notes_on_the_results": {"notes": ["The supercell has 48 atoms, and its images lie 12.1 Å apart. In that cell, at one mean-value k-point, away from Γ, VASP relaxed four starting distortions with PBEsol, in which none bound the electron, and then the likeliest of them with r²SCAN+rVV10. In r²SCAN+rVV10, at that k-point, the undistorted cell's lowest empty orbital is 61% on Ca, 20% on Ba and 19% on Te, counting only what lies within spheres about the atoms, which would miss much of it if it is s-like.", "No self-trapped electron was found. From the likeliest starting structure it spread too far to count as localised in both functionals, even when the forces that it exerts on the atoms were artificially increased. So the trapping energy is given as 0. A large polaron, wider than the cell, isn't ruled out."]}, "run_times": {"this_property": ["Our DFT code, r²SCAN single point, 2 runs (12 atoms): 14 s (3×3×3 k-mesh) and 36 s (96 k-points) on 4 vCPUs (AMD EPYC).", "Our DFT code, r²SCAN single point with band energies, 2 runs (12 atoms, 3×3×3 k-mesh): 14 s (bands at 52 k-points) and 16 s (bands at 80 k-points) on 16 vCPUs (AMD EPYC).", "Our DFT code, r²SCAN single point with band energies (12 atoms, 3×3×3 k-mesh, bands at 26 k-points): 26 s on 4 vCPUs (AMD EPYC).", "Our DFT code, r²SCAN DFPT Γ-point phonons, permittivity and Born charges with their ground state (12 atoms, 36 k-points, further k-points of its own for the field's response): 2.3 min on 16 vCPUs (Intel Xeon)."]}}